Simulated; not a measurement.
{"formula": "Tl2VF5", "space_group": "C2/c", "property": "band gap", "method": {"name": "HSE06, without phonons or spin–orbit coupling, but for the values that name the coupling", "program": "dft", "known_error": "In our tests on 44 magnetic insulators of 3d metals, HSE06 missed the measured gap, mostly an edge of absorption, by 0.7 eV on average, and was usually too wide."}, "notes": ["HSE06's band edges were sought on its k-mesh, at points where the ground state's bands lie at or near their edges, and where its own levels pointed to a narrower gap. So a place that symmetry doesn't fix is usually taken from those bands, and is only rough.", "Excitations within a partly filled d shell can absorb light far below this gap.", "That is with the moments along c, and is only an estimate, since a magnet's band edges may be other states in the two methods.", "Coordinates of k are in the reciprocal axes of the conventional cell.", "The remaining notes are on the crystal's structure and ground state.", "r²SCAN+U can choose the wrong magnetic order, or give one to a crystal that really has none."], "structure": {"cell": {"a": 13.578, "b": 6.074, "c": 7.737, "beta": 122.29}, "sites": [["Tl", "8f", 0.1636, 0.5038, 0.4767], ["V", "4a", 0, 0, 0], ["F", "4e", 0, 0.8931, 0.25], ["F", "8f", 0.0493, 0.2868, 0.1169], ["F", "8f", 0.1584, 0.097, 0.6235]], "relaxed_in": "r²SCAN+U (U = 1 eV on V)", "starting_structure": "a calculated one from the Alexandria database"}, "values": {"band_gap_eV": 3.56, "gap_type": "direct", "valence_top_at": "near k = (0.67, 0.33, −0.04)", "conduction_bottom_at": "near k = (0.67, 0.33, −0.04)", "least_direct_gap_eV": 3.56, "band_gap_with_spin_orbit_eV": 3.54, "sizes_of_the_largest_moments_within_atomic_spheres_μB": {"V": 1.53}}, "ground_state": {"method": "r²SCAN+U", "program": "dft", "energy_above_hull_meV_per_atom": 0, "band_gap_eV": 1.89, "band_gap_with_spin_orbit_eV": 1.87, "magnetic_order": "antiferromagnetic"}, "notes_on_the_results": {"notes": ["The valence bands are as high at the zone-boundary point k = (0.5, 0.5, 0), to within 0.01 eV.", "The gap with spin–orbit coupling is HSE06's, less the 0.02 eV that the coupling takes from the gap in r²SCAN+U on this structure."]}, "run_times": {"this_property": ["HSE06 single point with band energies (16 atoms, 30 k-points, bands at 8 k-points, spin-polarised): 89 s on 16 vCPUs (Intel Xeon)."]}}